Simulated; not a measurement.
{"formula": "FeC6N2H4Br2", "space_group": "Pmc2_1", "property": "a calculation that gave no result", "of": {"calculation": "the electrons' response", "settings": {"functional": "hse06"}}, "method": {"name": "the electrons' response in HSE06, for the crystal as relaxed in r²SCAN+rVV10", "program": "dft"}, "notes": ["The remaining notes are on the crystal's structure and ground state.", "Without a U, the gap in r²SCAN+rVV10 of a compound with moments on an open d shell can be several times too narrow.", "r²SCAN+rVV10 can choose the wrong magnetic order, or give one to a crystal that really has none."], "structure": {"cell": {"a": 3.69, "b": 7.181, "c": 16.145}, "sites": [["Fe", "2a", 0, 0.1024, 0], ["C", "2a", 0, 0.1438, 0.3351], ["C", "2a", 0, 0.1616, 0.1857], ["C", "2a", 0, 0.2525, 0.2621], ["C", "2a", 0, 0.4476, 0.2646], ["C", "2a", 0, 0.4412, 0.1161], ["C", "2a", 0, 0.4592, 0.6898], ["N", "2a", 0, 0.0512, 0.3936], ["N", "2a", 0, 0.2538, 0.1139], ["H", "2a", 0, 0.0113, 0.1821], ["H", "2a", 0, 0.3088, 0.6872], ["H", "2a", 0, 0.488, 0.5569], ["H", "2a", 0, 0.521, 0.3232], ["Br", "2b", 0.5, 0.1222, 0.5585], ["Br", "2b", 0.5, 0.322, 0.9398]], "relaxed_in": "r²SCAN+rVV10", "starting_structure": "a measured one from the Crystallography Open Database"}, "ground_state": {"method": "r²SCAN+rVV10", "program": "dft", "energy_above_hull_meV_per_atom": 243, "magnetic_order": "antiferromagnetic"}, "notes_on_the_results": {"notes": ["It was stopped before it finished."]}, "run_times": {"this_calculation": ["HSE06 single point (60 atoms, 12 k-points, spin-polarised): 74 s on 16 vCPUs (AMD EPYC).", "HSE06 DFPT permittivity and Born charges with their ground state, stopped by an error (60 atoms, 12 k-points, spin-polarised): 2.2 h on 32 vCPUs (Intel Xeon).", "HSE06 DFPT permittivity and Born charges with their ground state, unfinished (60 atoms, 12 k-points, spin-polarised): 10 h on 32 vCPUs (Intel Xeon).", "Together these used 392 vCPU-hours."]}}